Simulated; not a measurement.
{"property": "capture of carriers at a defect's level", "host": "4H-SiC", "formula": "SiC", "space_group": "P6_3mc", "defect": "Be on a site of C", "symbol": "Be_C", "level": "(+3/+2)", "lies_on": "the quasi-cubic site of C", "series": ["Capture at the levels of Be_C in 4H-SiC", "Capture at the (+3/+2) level of Be_C in 4H-SiC, alone and with a neighbouring defect", "Capture at the (+3/+2) level of defects on a site of C in 4H-SiC", "Capture at the (+3/+2) level of Be on a group-IV site, in several hosts"], "method": "Every value is calculated by DFT, and not measured, in our plane-wave PAW DFT code. Each is under its method's name: the screened hybrid HSE06; DD-r²SCAN, which is r²SCAN with a share of 1/ε∞ = 0.151 of unscreened exact exchange; the middle-range hybrid HISS; or plain r²SCAN, whose gap is too narrow. The cell has 160 sites, on r²SCAN's lattice, with a shifted 2×2×2 k-mesh and smooth cutoffs centred on 390 eV (HSE06, DD-r²SCAN, HISS and r²SCAN). Each charge's start came from a search of many sites, shapes and spins in r²SCAN and HSE06. HSE06 relaxed those starts. To find two states that a downhill path joins, one charge's structure is then given the other charge and relaxed. Each method relaxed both states at those spins, and followed each along the line through the minima, with closed shells kept unpolarised. Lower electronic states were searched for at both minima's structures, and not at the other points. The points take a looser SCF tolerance than the default, which moved a test's energy by under 0.2 meV. Where the carrier leaves its orbital on the defect, the difference of the two curves is extended as a straight line. Levels have Kumagai and Oba's correction (Phys. Rev. B 89, 195205), and count from that method's own band edges. The ions beyond the cell are added, as a second vibration that a point charge displaces, to the relaxation energies, Huang–Rhys factors, light, barriers and cross-sections. Cross-sections follow Alkauskas, Yan and Van de Walle (Phys. Rev. B 90, 075202), on each method's anharmonic curves. All take HSE06's electron–phonon coupling with the bands within 26 meV of the edge, uncorrected for the cell's charge, and a point charge's Sommerfeld factor at HSE06's harmonic mean mass. That analysis is by our own code. There is no spin–orbit coupling, dispersion term, vibrational entropy or narrowing of the gap by vibrations.", "lab_check": {"result": "This kind missed most of the marks that were set before it was compared with measurements. Only its levels passed. The figures are HSE06's, mostly for Si, Ge and GaN, and no gate oxide or silicon nitride was checked.", "levels": "Passed in HSE06 and DD-r²SCAN, and missed in the other two. 55 of 57 were found, and missed by 0.13 eV on average (10% of the gap), and by up to 0.67. DD-r²SCAN's missed by 0.13, HISS's by 0.18 and r²SCAN's by 0.28. Differences within a host missed by 0.14 eV, which is 90% of their mean size, though those over 0.2 eV had the right sign in 93% of pairs. The only three in oxides (Ga₂O₃ and ZnO) were all about 0.4 eV too shallow (34 to 71% of their depth). HSE06's gaps of GaN and AlN are 8% too narrow, and the other hybrids' 5 to 16% too wide. Oxides' gaps may be further off.", "relaxation_energies": "Missed. 20 were too large by 0.17 eV on average (53% of the measured mean), as an offset and not a factor, and the other hybrids' were larger still. In GaN about 0.07 eV of that comes from how the measured ones are defined. Changes within a host were good to 28%, and those over 0.1 eV had the right sign in 96% of pairs. Ten phonon energies were 37% too low, largely as they leave out the ions beyond the cell.", "light": "Missed. All 16 energies were too low, by 0.45 eV on average (17%; DD-r²SCAN's missed by 12% and HISS's by 11%) and by up to 1.3 in ZnO, though changes over 0.2 eV within a host all had the right sign. Ten widths in GaN were within 11% on average, but their order was unreliable.", "cross_sections": "Missed badly. 30 of 44 got a value. The 16 that release under three times their relaxation energy were off by a median factor of 10, and by up to 10⁵. The other 14 were off by a median factor of about 6,000, and by up to 10¹⁰ or more, nearly all too low, as were all 7 at attractive centres.", "barriers": "Missed. The cross-sections' own had a value for only 11, which missed by 0.02 eV on average, or as much as their size. Of the 16 classical barriers on the curves, 8 were under 0.1 eV, and the rest were 0.12 to 2.3 eV. So a high barrier or a small cross-section here doesn't show that the real capture is slow."}, "known_error": "A random sample, of 69 levels of 25 defects, was repeated in HSE06 in a cell about twice as large, at one k-point. In gaps over 2 eV the levels moved by 0.3% of the gap on average, the relaxation energies by 1.5% of their mean and the barriers by 5% of theirs. In narrower gaps those were 1.3%, 7% and 27%, the last mostly in a few cases. Cross-sections typically moved under twofold, but at worst by over 10⁵ (in Ge). By the later, fuller set of those repeats, about one in nine distances between the minima, and one in seven Huang–Rhys factors, moved by 10% or more. Searching 26 crossings in all coordinates changed their barriers by about 20% of their mean, and lowered 5 by over 0.1 eV. In a small cell, VASP's HSE06 repeated 172 sums of the two relaxation energies to 0.3% of their mean in the wider gaps, and to 0.5% in the narrower. In one more it ended in another electronic state, and was 55% higher. A barrier that rests on an extended curve is rough. Searching 47 defects again, with three times the random moves, found a state that was over 0.1 eV lower at 5 of their 154 stable charges (3%), all in oxides.", "definitions": "Q is the mass-weighted distance along the straight line from the higher charge's minimum (x = 0) to the lower's (x = 1). A charge's relaxation energy is its energy at the other's structure above its own minimum. Its phonon energy is from the cell's curvature along Q about that minimum, and its Huang–Rhys factor counts the phonons in its relaxation. A barrier on the curves is the least classical energy at which the two states meet, with the carrier at its band's edge. Tunnelling or a crossing off the line can make a real activation energy far lower, and a repulsive centre's field adds to it. Marcus's is (released − λ)²/4λ, for the mean relaxation energy λ, where the two are within twofold. A capture is inverted if it releases more than the final charge's relaxation energy. Light's energies are vertical ones, between the level and that band's edge. They're given where they lie in the gap and both charges keep the carrier on the defect, and don't show that it glows. A width is at half height, for a Gaussian. It takes one vibration along the line for all those in the cell, and so is narrower than they would give wherever soft and stiff ones both take part. A cross-section is for direct capture by many phonons alone, into one final structure, and is the coefficient over √(3kT/m), with the density-of-states mass. It leaves out capture through excited or hydrogen-like states, other vibrations, Auger capture and light, so a real one can be far larger. The carrier is taken to be in its band, though many oxides trap holes by themselves. A host's atom between the sites, with an empty site beside it, has sometimes just swung aside by about 1 Å, with its bonds whole. A small v is a vacancy.", "notes_with_values_in_HSE06_unless_they_name_another_method": ["Some of these results are doubtful; see the notes after them."], "band_gap_eV": {"HSE06": 3.14, "DD-r²SCAN": 3.5, "HISS": 3.68, "r²SCAN": 2.61}, "level_above_valence_band_eV": {"HSE06": 0.78, "DD-r²SCAN": 0.99, "HISS": 1.12, "r²SCAN": 0.47}, "distance_between_the_minima_u½Å": {"HSE06": 1.91, "DD-r²SCAN": 1.97, "HISS": 2.16, "r²SCAN": 1.88}, "longest_move_of_an_atom_Å": {"HSE06": 0.23, "DD-r²SCAN": 0.25, "HISS": 0.27, "r²SCAN": 0.24}, "part_of_each_relaxation_energy_from_ions_beyond_the_cell_eV": 0.09, "states": [{"charge": 3, "net_spin_μB": 1, "structure_in_HSE06": "One Be lies between the sites, with 3 C at 1.82 to 1.83 Å and 6 Si at 2.27 to 2.38 Å. A 4-fold site of C is empty, 1.90 Å from the Be.", "relaxation_energy_eV": {"HSE06": 0.65, "DD-r²SCAN": 0.69, "HISS": 0.75, "r²SCAN": 0.62}, "phonon_energy_meV": {"HSE06": 34, "DD-r²SCAN": 34, "HISS": 29, "r²SCAN": 35}, "Huang_Rhys_factor": {"HSE06": 17.0, "DD-r²SCAN": 18.0, "HISS": 24.0, "r²SCAN": 16.0}}, {"charge": 2, "net_spin_μB": 0, "structure_in_HSE06": "One Be lies between the sites, with 3 C at 1.83 Å and 6 Si at 2.21 to 2.46 Å. A 4-fold site of C is empty, 1.90 Å from the Be.", "relaxation_energy_eV": {"HSE06": 0.69, "DD-r²SCAN": 0.72, "HISS": 0.84, "r²SCAN": 0.64}, "phonon_energy_meV": {"HSE06": 41, "DD-r²SCAN": 41, "HISS": 42, "r²SCAN": 41}, "Huang_Rhys_factor": {"HSE06": 15.0, "DD-r²SCAN": 16.0, "HISS": 19.0, "r²SCAN": 14.0}}], "electron_capture": {"reaction": "Be_C(+3) + e⁻ → Be_C(+2)", "centre": "attractive", "energy_released_eV": {"HSE06": 2.36, "DD-r²SCAN": 2.51, "HISS": 2.56, "r²SCAN": 2.13}, "barrier_rests_on_an_extended_curve_in": "HSE06, DD-r²SCAN, HISS and r²SCAN", "Marcus's_barrier_eV": {"HSE06": 1.07, "DD-r²SCAN": 1.16, "HISS": 0.98, "r²SCAN": 0.9}, "emitted_light_eV": {"HSE06": 1.67, "DD-r²SCAN": 1.79, "HISS": 1.72, "r²SCAN": 1.5}, "its_width_at_0_K_eV": {"HSE06": 0.41, "DD-r²SCAN": 0.41, "HISS": 0.46, "r²SCAN": 0.38}, "absorbed_light_that_frees_the_carrier_eV": {"HSE06": 3.01, "DD-r²SCAN": 3.2, "HISS": 3.32}, "doubts_on_the_cross_section": "In HSE06 the capture releases over three times its relaxation energy, where one vibration gives far too little, and other routes usually take over. An attractive centre often captures much faster through its hydrogen-like states.", "direct_multiphonon_cross_section_at_300_K_cm²": {"HSE06": 8.3e-22, "DD-r²SCAN": 6.2e-23, "HISS": 1.9e-20, "r²SCAN": 1.4e-20}, "its_range_among_the_hybrids_in_decades": 2.5, "in_HSE06": {"coupling_eV_per_u½Å": 0.035, "coupling_taken_at": "Be_C(+2)", "Sommerfeld_factor_at_300_K": 28.0, "coefficient_at_300_K_cm³_per_s": 1.6e-14, "cross_section_cm²": {"150 K": 7.6e-23, "450 K": 1.1e-20}, "its_activation_energy_near_300_K_eV": 0.14}}, "hole_capture": {"reaction": "Be_C(+2) + h⁺ → Be_C(+3)", "centre": "repulsive", "energy_released_eV": {"HSE06": 0.78, "DD-r²SCAN": 0.99, "HISS": 1.12, "r²SCAN": 0.47}, "barrier_on_the_curves_eV": {"HSE06": 0.01, "DD-r²SCAN": 0.04, "HISS": 0.06, "r²SCAN": 0.01}, "Marcus's_barrier_eV": {"HSE06": 0.0, "DD-r²SCAN": 0.03, "HISS": 0.03, "r²SCAN": 0.01}, "emitted_light_eV": {"HSE06": 0.13, "DD-r²SCAN": 0.31, "HISS": 0.36}, "absorbed_light_that_frees_the_carrier_eV": {"HSE06": 1.47, "DD-r²SCAN": 1.71, "HISS": 1.96, "r²SCAN": 1.11}, "doubts_on_the_cross_section": "A point charge overstates the repulsion of so heavy or weakly screened a carrier.", "direct_multiphonon_cross_section_at_300_K_cm²": {"HSE06": 2.1e-19, "DD-r²SCAN": 9.8e-20, "HISS": 8.3e-20, "r²SCAN": 1.6e-19}, "its_range_among_the_hybrids_in_decades": 0.4, "in_HSE06": {"coupling_eV_per_u½Å": 0.029, "coupling_taken_at": "Be_C(+3)", "Sommerfeld_factor_at_300_K": 2.2e-05, "coefficient_at_300_K_cm³_per_s": 1.9e-12, "cross_section_cm²": {"150 K": 8.2e-21, "450 K": 9.1e-19}, "its_activation_energy_near_300_K_eV": 0.1}}, "agreement_between_methods": {"the_level_lies": {"in the gap's lower half": "HSE06, DD-r²SCAN, HISS and r²SCAN"}, "the_lower_barrier_on_the_curves_is": {"the hole's": "HSE06, DD-r²SCAN, HISS and r²SCAN"}, "the_electron's_capture_is": {"inverted": "HSE06, DD-r²SCAN, HISS and r²SCAN"}, "the_hole's_capture_is": {"inverted": "HSE06, DD-r²SCAN and HISS", "not inverted": "r²SCAN"}, "range_of_λ_among_the_hybrids_as_percent_of_its_mean": 18}, "atoms_in_HSE06": {"orbital_that_takes_the_carrier": "By Löwdin's projections at x = 0.5 and one k-point, which can make like atoms differ, it has 21% on Si2 (mostly p), 13% on Si1 (mostly p), 10% on Si4 (mostly p), 9% on Si3 (mostly p) and 5% on Be1 (mostly p), and 4% on the half of the atoms that is furthest from the defect.", "bonds_and_near_distances_that_change_most_Å_from_+3_to_+2": ["Si1–C3 1.944 → 2.089", "Si2–C4 1.889 → 1.977", "Si4–Be1 2.290 → 2.210", "Si1–Be1 2.377 → 2.456", "Si3–Be1 2.273 → 2.207", "Si3–C5 1.848 → 1.885"], "columns": "atom | place at x = 0, in Å from the defect's middle | move to x = 1, in Å | moments at x = 0 and 1, in μB | Bader charges likewise", "nearest_atoms": ["Be1 | 0.03 -0.89 -0.33 | 0.04 0.01 -0.02 | 0.06 0.00 | 1.47 1.51", "C1 | 1.48 -1.79 0.29 | 0.02 -0.03 -0.01 | 0.03 0.00 | -3.06 -3.00", "C2 | -0.01 -0.93 -2.16 | 0.01 -0.02 -0.03 | 0.04 0.00 | -3.07 -3.00", "C3 | -1.49 -1.70 0.31 | 0.03 0.06 0.00 | 0.00 0.00 | -2.97 -2.89", "Si1 | -1.64 0.09 1.05 | 0.09 0.21 0.02 | 0.10 0.00 | 2.29 2.02", "Si2 | -0.10 2.75 1.05 | -0.11 -0.15 0.01 | 0.24 0.00 | 2.23 2.07", "Si3 | 1.66 -0.04 1.00 | -0.01 0.01 -0.07 | 0.07 0.00 | 2.35 2.15", "Si4 | 0.01 0.90 -1.77 | 0.06 -0.03 0.07 | 0.09 0.00 | 2.44 2.20", "Si5 | 1.61 -1.85 -1.65 | 0.01 -0.01 -0.01 | 0.01 0.00 | 2.87 2.87", "Si6 | -0.03 -2.76 1.03 | 0.00 0.02 -0.01 | 0.00 0.00 | 2.85 2.85", "Si7 | -1.64 -1.82 -1.63 | 0.02 0.01 0.01 | 0.00 0.00 | 2.87 2.86", "C4 | 1.48 3.51 0.34 | -0.05 -0.06 0.01 | 0.01 0.00 | -2.81 -2.76", "C5 | 1.50 0.01 2.84 | -0.01 0.01 -0.04 | 0.00 0.00 | -2.81 -2.79"]}, "curves_in_HSE06": {"columns": "x | Q in u½Å | the cell's energy in eV above its own minimum, of Be_C(+3) | of Be_C(+2). Brackets mark a point that the curve leaves out, as one charge's electrons are changing their state there or before it, and a dash one that wasn't obtained.", "points": ["-2.22 | -4.24 | 2.617 | –", "-1.80 | -3.43 | 1.523 | –", "-1.23 | -2.34 | 0.599 | (1.940)", "-0.51 | -0.98 | 0.114 | 1.229", "0.00 | 0.00 | 0.000 | 0.599", "0.25 | 0.48 | 0.033 | 0.355", "0.50 | 0.95 | 0.136 | 0.167", "0.75 | 1.43 | 0.311 | 0.044", "1.00 | 1.91 | 0.562 | 0.000", "1.83 | 3.49 | 2.000 | 0.641", "2.17 | 4.15 | (2.977) | 1.448", "2.50 | 4.77 | – | 2.661"]}, "host_crystal": {"primitive_cell_Å": ["3.0779 0.0000 0.0000", "-1.5390 2.6655 0.0000", "0.0000 0.0000 10.0772"], "supercell_matrix": [[0, 4, 0], [2, -1, -1], [-5, -2, 0]], "nearest_image_Å": 12.3, "means_over_directions_in_r²SCAN": {"optical_permittivity": 6.64, "static_permittivity": 10.0, "mean_longitudinal_optical_phonon_meV": 121}, "masses_of_one_band_and_valley_in_HSE06": {"electron": {"density_of_states": 0.35, "harmonic_mean": 0.34}, "hole": {"density_of_states": 1.6, "harmonic_mean": 0.68}}}, "notes_on_the_results": {"notes_with_values_in_HSE06_unless_they_name_another_method": ["In Be_C(+3), Be has left its site.", "In Be_C(+2), Be has left its site.", "At the other charge's structure Be_C(+2) has a lower electronic state than the one whose values are given: by 0.13 eV in DD-r²SCAN (net spin 0 μB), 0.14 eV in HISS (net spin 0 μB) and 0.08 eV in r²SCAN (net spin 0 μB)."]}, "run_times": ["HSE06 relaxation and search for lower electronic states in our DFT code, 3 runs (160 atoms): 22 to 29 s each on one H200.", "HSE06 in our DFT code: both charges' relaxations, the points of both curves, and the searches for lower electronic states (160 atoms): 232 s on one H200.", "HSE06 relaxation of the perfect supercell, and band edges in the primitive cell, in our DFT code (160 atoms): 12 s on one H200.", "HSE06 electron–phonon couplings with the band edges in our DFT code (160 atoms): 96 s on one H200.", "DD-r²SCAN in our DFT code: both charges' relaxations, the points of both curves, and the searches for lower electronic states (160 atoms): 314 s on one H200.", "DD-r²SCAN relaxation of the perfect supercell, and band edges in the primitive cell, in our DFT code (160 atoms): 15 s on one H100.", "HISS in our DFT code: both charges' relaxations, the points of both curves, and the searches for lower electronic states (160 atoms): 264 s on one H200.", "HISS relaxation of the perfect supercell, and band edges in the primitive cell, in our DFT code (160 atoms): 33 s on one H200.", "r²SCAN in our DFT code: both charges' relaxations, the points of both curves, and the searches for lower electronic states (160 atoms): 866 s on 32 vCPUs (AMD EPYC).", "r²SCAN relaxation of the perfect supercell, and band edges in the primitive cell, in our DFT code (160 atoms): 17 s on 32 vCPUs (AMD EPYC)."]}